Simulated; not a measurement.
{"material": "amorphous Ba₃₉Al₃₄Si₂₇ oxide", "family": "silicate glasses and oxynitrides", "design": {"base": "Si", "second": "Ba", "second_percent": 39, "third": "Al", "third_percent": 34, "fourth": null, "fourth_percent": 0, "nitrogen": 0}, "nominal_atomic_percent": {"Al": 13.93, "Ba": 15.98, "O": 59.02, "Si": 11.07}, "method": "One cell of this glass, which learned potentials quenched from the melt and DFT then relaxed. One cell's values scatter about the glass's. Springs kept the hot anions from pairing. So fast a quench leaves more disorder than a real glass has, and the composition may really crystallise or unmix. VASP then calculated the cells in r²SCAN+rVV10 at one k-point, without spin. A cell counts as relaxed if no force is over 0.15 eV/Å. A learned potential proposes how the ions follow a strain or a field, and directions in which it slides are pinned. That can leave one cell's modulus a fifth too high. The moduli are Voigt's averages, an upper bound. Neighbours are counted within 1.32 times the cation's usual distance to its three nearest anions, and their means are over the cations. The mean bond length averages each kind of bond's median. The formation energy is from the elements' crystals and molecules, whose runs had their own cutoff and k-meshes, with no correction. The electrons' responses are plain r²SCAN's. The spectrum is of independent electrons on a finer mesh, with the empty bands raised by HSE06's shift. Tauc's line is fitted where α is 30,000 to 200,000 per cm, and no gap is given where it ends well below the cells' lowest transitions. The index is at 633 nm, from ε∞ in a finite field, with that spectrum's dispersion.", "check_against_measurements": {"summary": "Against measurements on dense films and bulk glasses of oxides and oxynitrides, this method's mean error, and its root-mean-square error in a change, were: density 1% low and 5% (45 cases); Young's modulus 18% low and 21% (29 cases); index 1% high and 3% (34 cases); dielectric constant κ 3% low and 37% (76 cases); Tauc gap 13% low and 23% (31 cases, and 1 with no value). Over amorphous materials of all sorts, they were 1% high and 2% for 50 bond lengths, and 1% high and 13% for 53 coordination numbers. No formation energy or thermal conductivity was compared.", "properties": {"density": {"bar": "met", "least_change_taken_as_resolved": "12%"}, "Young's modulus": {"bar": "missed, with an error in a change of 21% (23% among films), against a bar of 11% and 64% for predicting no change", "least_change_taken_as_resolved": "26%"}, "refractive index": {"bar": "missed, with an error in a change of 4.1% among films, against a bar of 3.5% and 19% for predicting no change", "least_change_taken_as_resolved": "7%"}, "dielectric constant κ": {"bar": "missed, with an error in a change of 37% (45% among films), against a bar of 15% and 90% for predicting no change", "least_change_taken_as_resolved": "45%"}, "Tauc gap": {"bar": "missed, with an error in a change of 23%, against a bar of 9% and 39% for predicting no change", "least_change_taken_as_resolved": "26%"}, "mean bond length": {"bar": "missed, with an error in a change of 2.7% among films, against a bar of 2% and 22% for predicting no change", "least_change_taken_as_resolved": "4%"}, "mean coordination number": {"bar": "missed, with an error in a change of 13% (15% among films), against a bar of 10% and 69% for predicting no change", "least_change_taken_as_resolved": "17%"}}}, "atoms_in_the_cell": {"Al": 14, "Ba": 16, "O": 59, "Si": 11}, "density_g_per_cm3": 4.169, "youngs_modulus_gpa": 74.108, "mean_coordination": 5.463, "mean_bond_length_angstrom": 2.327, "formation_energy_ev_per_atom": -3.255, "bulk_modulus_gpa": 62.658, "shear_modulus_gpa": 28.44, "failures": [], "structure_from_the_learned_potential": {"cubic_cell_side_angstrom": 11.53, "positions_angstrom": {"Al": [[4.692, 8.96, 2.852], [3.826, 8.28, 8.417], [8.541, 0.506, 4.517], [7.553, 9.801, 9.898], [10.835, 4.159, 1.043], [8.65, 9.79, 2.367], [1.3, 3.556, 3.222], [8.949, 5.814, 2.314], [8.035, 3.292, 8.319], [10.218, 5.242, 9.625], [5.535, 0.483, 3.176], [4.942, 11.253, 9.038], [7.615, 0.139, 7.609], [5.793, 10.516, 0.638]], "Ba": [[10.499, 1.843, 9.709], [10.768, 4.837, 6.068], [4.838, 5.761, 1.849], [11.487, 0.434, 2.462], [7.363, 2.279, 0.928], [2.455, 5.183, 9.895], [5.943, 9.547, 6.064], [0.291, 8.311, 0.018], [10.391, 9.242, 5.734], [2.883, 6.327, 5.773], [4.732, 2.798, 7.466], [7.4, 3.652, 4.584], [6.886, 6.508, 7.893], [1.655, 11.048, 9.094], [3.254, 1.828, 0.326], [2.703, 11.304, 5.292]], "O": [[4.879, 3.823, 11.429], [4.362, 1.506, 4.061], [4.695, 9.078, 1.015], [8.676, 6.855, 0.95], [9.234, 4.151, 1.818], [5.868, 0.434, 7.698], [1.096, 5.251, 3.763], [8.386, 1.573, 8.244], [3.896, 0.882, 9.751], [4.495, 4.047, 5.032], [7.1, 3.519, 9.862], [8.866, 6.283, 9.91], [0.066, 6.334, 9.289], [1.611, 8.856, 5.139], [8.502, 8.382, 3.385], [0.051, 8.966, 8.577], [2.439, 1.583, 7.006], [6.036, 10.668, 10.412], [9.591, 4.176, 8.375], [2.224, 7.44, 8.314], [1.792, 4.244, 7.193], [7.14, 3.971, 7.011], [7.489, 5.907, 3.297], [0.642, 2.502, 4.465], [7.194, 10.23, 1.57], [8.962, 10.699, 10.336], [4.474, 7.975, 10.014], [11.444, 2.313, 6.969], [2.983, 7.008, 0.391], [9.519, 0.943, 0.675], [5.874, 7.854, 3.513], [4.951, 10.441, 3.726], [10.19, 6.135, 3.578], [5.002, 4.963, 9.064], [5.597, 3.402, 2.72], [9.665, 1.885, 4.945], [3.953, 10.027, 8.155], [7.13, 1.101, 3.647], [7.543, 7.376, 5.582], [0.075, 7.014, 6.727], [0.076, 0.088, 5.428], [9.387, 10.903, 3.526], [11.476, 11.181, 11.099], [2.525, 9.496, 10.994], [4.706, 7.557, 7.107], [0.493, 3.073, 1.744], [5.23, 0.496, 1.404], [2.994, 3.429, 2.863], [6.595, 5.769, 11.172], [11.511, 5.797, 1.377], [1.781, 10.229, 2.854], [0.642, 7.809, 2.888], [3.267, 8.029, 3.285], [8.119, 11.257, 5.989], [1.374, 2.587, 9.219], [7.365, 8.225, 10.568], [9.945, 9.82, 1.151], [10.731, 4.139, 10.86], [7.562, 9.958, 8.183]], "Si": [[3.619, 8.379, 11.338], [0.136, 6.269, 2.918], [1.826, 8.788, 3.548], [1.462, 2.71, 7.603], [7.901, 6.815, 11.084], [7.37, 7.404, 3.987], [0.559, 7.507, 8.187], [9.92, 11.032, 0.039], [11.207, 1.627, 5.478], [4.353, 3.113, 3.728], [5.862, 4.493, 10.337]]}}, "structure_relaxed_by_dft": {"cubic_cell_side_angstrom": 11.51, "positions_angstrom": {"Al": [[4.681, 8.942, 2.846], [3.816, 8.266, 8.399], [8.535, 0.504, 4.505], [7.536, 9.786, 9.882], [10.815, 4.135, 1.041], [8.636, 9.772, 2.352], [1.31, 3.537, 3.222], [8.937, 5.798, 2.313], [8.013, 3.29, 8.299], [10.197, 5.234, 9.606], [5.519, 0.485, 3.174], [4.941, 11.24, 9.009], [7.608, 0.13, 7.59], [5.778, 10.504, 0.632]], "Ba": [[10.478, 1.844, 9.676], [10.751, 4.816, 6.059], [4.81, 5.754, 1.866], [11.478, 0.43, 2.448], [7.343, 2.292, 0.923], [2.439, 5.17, 9.884], [5.937, 9.532, 6.042], [0.285, 8.297, 0.008], [10.342, 9.199, 5.679], [2.874, 6.313, 5.766], [4.723, 2.803, 7.44], [7.402, 3.651, 4.579], [6.86, 6.503, 7.894], [1.658, 11.034, 9.071], [3.23, 1.831, 0.312], [2.694, 11.281, 5.294]], "O": [[4.851, 3.827, 11.418], [4.365, 1.509, 4.083], [4.684, 9.063, 1.014], [8.673, 6.844, 0.955], [9.22, 4.132, 1.827], [5.86, 0.431, 7.66], [1.088, 5.225, 3.768], [8.369, 1.572, 8.222], [3.904, 0.899, 9.719], [4.495, 4.067, 5.015], [7.075, 3.518, 9.84], [8.844, 6.268, 9.891], [0.063, 6.321, 9.272], [1.638, 8.829, 5.138], [8.491, 8.37, 3.377], [0.042, 8.956, 8.571], [2.438, 1.578, 7.003], [6.02, 10.656, 10.387], [9.571, 4.167, 8.357], [2.217, 7.433, 8.302], [1.786, 4.243, 7.181], [7.116, 3.978, 6.999], [7.467, 5.897, 3.28], [0.674, 2.464, 4.459], [7.176, 10.202, 1.561], [8.941, 10.701, 10.304], [4.471, 7.972, 9.994], [11.424, 2.308, 6.967], [2.963, 6.997, 0.382], [9.505, 0.956, 0.674], [5.864, 7.851, 3.527], [4.926, 10.425, 3.718], [10.162, 6.122, 3.593], [4.972, 4.965, 9.049], [5.608, 3.388, 2.716], [9.659, 1.881, 4.929], [3.946, 10.013, 8.138], [7.116, 1.09, 3.648], [7.549, 7.354, 5.58], [0.069, 7.001, 6.709], [0.07, 0.064, 5.447], [9.378, 10.883, 3.508], [11.462, 11.172, 11.072], [2.52, 9.494, 10.98], [4.698, 7.548, 7.087], [0.504, 3.061, 1.74], [5.212, 0.498, 1.405], [3.002, 3.414, 2.848], [6.577, 5.761, 11.162], [11.476, 5.779, 1.384], [1.781, 10.208, 2.852], [0.634, 7.791, 2.9], [3.262, 7.992, 3.256], [8.13, 11.223, 5.977], [1.382, 2.588, 9.219], [7.355, 8.221, 10.568], [9.926, 9.805, 1.136], [10.708, 4.125, 10.839], [7.536, 9.929, 8.164]], "Si": [[3.613, 8.369, 11.319], [0.13, 6.25, 2.926], [1.831, 8.761, 3.542], [1.463, 2.708, 7.599], [7.887, 6.804, 11.071], [7.361, 7.388, 3.984], [0.554, 7.496, 8.171], [9.905, 11.024, 0.03], [11.196, 1.61, 5.474], [4.358, 3.111, 3.722], [5.836, 4.494, 10.324]]}}, "run_times": ["melt and quench on the learned potential PET-MAD-S 1.6 (with VASP's single points, to correct its pressure), 6 runs (100 atoms): 5,458 to 8,655 s each on 4 vCPUs (AMD EPYC).", "r²SCAN+rVV10 relaxation in VASP, 6 runs (100 atoms): 306 to 1,330 s each on 16 vCPUs (AMD EPYC, Intel Xeon).", "r²SCAN response to a field in VASP, 4 runs (100 atoms): 1,039 to 2,629 s each on 16 vCPUs (AMD EPYC).", "r²SCAN+rVV10 force constants in VASP, 4 runs (100 atoms): 599 to 977 s each on 16 vCPUs (AMD EPYC, Intel Xeon).", "r²SCAN+rVV10 elastic constants in VASP, 6 runs (100 atoms): 780 to 2,576 s each on 16 vCPUs (AMD EPYC, Intel Xeon).", "HSE06 levels in VASP, 4 runs (100 atoms): 219 to 273 s each on 16 vCPUs (AMD EPYC, Intel Xeon).", "r²SCAN optical spectrum in VASP, 4 runs (100 atoms): 598 to 1,047 s each on 16 vCPUs (AMD EPYC, Intel Xeon)."]}